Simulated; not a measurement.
{"formula": "Cu2VO3(PO4)", "space_group": "Cm", "property": "surface energy and band edges", "of": {"face": "(1 1 -1)", "terminations": ["O, with O at 1.33 Å beneath it as cut", "O, with OP at 1.28 Å beneath it as cut"]}, "method": {"name": "r²SCAN on a slab", "program": "dft"}, "notes": ["The cut isn't flat, but goes round some atoms.", "The slab's two sides differ, so its energy and stress are their means, and any pair of numbers is in the order of the terminations.", "The slab is bare and stoichiometric. A learned potential (PET-OMat) chose its cut.", "The remaining notes are on the crystal's structure and ground state.", "r²SCAN can choose the wrong magnetic order, or give one to a crystal that really has none."], "caution": "Some of these results are doubtful; see the notes after them.", "structure": {"cell": {"a": 7.282, "b": 8.116, "c": 4.823, "beta": 112.05}, "sites": [["Cu", "4b", 0, 0.1851, 0], ["V", "2a", 0.3064, 0, 0.5978], ["P", "2a", 0.7028, 0, 0.4132], ["O", "2a", 0.1126, 0, 0.2523], ["O", "2a", 0.5268, 0, 0.5238], ["O", "2a", 0.8929, 0, 0.7058], ["O", "4b", 0.196, 0.3436, 0.2366], ["O", "4b", 0.2968, 0.1659, 0.7964]], "relaxed_in": "r²SCAN", "starting_structure": "a calculated one from the Open Quantum Materials Database", "slab": {"atoms": 110, "thickness_A": 20.0, "surface_cell": {"a": 7.06, "b": 9.44, "gamma": 98.7}}}, "values": {"mean_surface_energy_J_per_m2": null, "ionisation_energy_eV": null, "electron_affinity_eV": null}, "ground_state": {"method": "r²SCAN", "program": "dft", "energy_above_hull_meV_per_atom": 8, "magnetic_order": "antiferromagnetic"}, "notes_on_the_results": {"notes": ["As cut, the slab has an electric field inside, from a polar cut or from charge that passes between its sides, and it wasn't relaxed. Another termination of this face needn't have one. Such a field tilts a slab's levels, and makes its energy depend on its thickness. So its figures are unreliable, and none is given as a value.", "The cut breaks 6.1 Cu–O (1.88 to 1.94 Å) bonds per nm², besides 6.1 Cu–O (2.69 Å) contacts, for the two new faces together.", "The remaining notes are on the crystal's structure and ground state.", "The crystal's relaxation moved far from the starting structure.", "Without a U, the gap in r²SCAN of a compound with moments on an open d shell can be several times too narrow."], "on_the_method": {"known_error": "None applies, since it gives no value."}}, "run_times": {"this_property": ["The learned potential PET-OMat, first guess at the structure, which DFT may not use (22 atoms): 12 s on 4 vCPUs (AMD EPYC).", "The learned potential PET-OMat, screening and relaxations of candidate slabs, 5 runs: from 2.3 min (at most 96 atoms, 1 face) to 7.2 min (at most 96 atoms, 8 faces) on 16 vCPUs, summing to 22 min.", "r²SCAN single point, 17 runs (spin-polarised): from 14 s (22 atoms, 54 k-points) to 22 min (110 atoms, 48 k-points, cell with vacuum) on 16 vCPUs, summing to 72 min.", "r²SCAN single point (22 atoms, 45 k-points, spin-polarised): 21 s on 4 vCPUs (AMD EPYC).", "r²SCAN relaxation in a fixed cell, 4 runs (spin-polarised, cell with vacuum): from 76 s (44 atoms, 12 k-points, 7 steps) to 5.6 min (110 atoms, 12 k-points, 7 steps) on 16 vCPUs (Intel Xeon), summing to 12 min.", "r²SCAN single point with band energies, 2 runs (spin-polarised, cell with vacuum): 2.8 min (66 atoms, 15 k-points, bands at 29 k-points) and 12 min (110 atoms, 16 k-points, bands at 20 k-points) on 16 vCPUs (Intel Xeon).", "r²SCAN single point with band energies (22 atoms, 36 k-points, bands at 1 k-point, spin-polarised): 20 s on 4 vCPUs (AMD EPYC).", "HSE06 single point with band energies (22 atoms, 36 k-points, bands at 6 k-points, spin-polarised): 4.5 min on 16 vCPUs (Intel Xeon).", "HSE06 single point, 2 runs (6 k-points, spin-polarised, cell with vacuum): 3.1 min (44 atoms) and 5.0 min (66 atoms) on 16 vCPUs.", "Together these used 36 vCPU-hours.", "These runs were for 4 cuts of its faces together."]}}